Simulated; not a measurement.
{"formula": "Cd5TeS4", "space_group": "I-4m2", "property": "band gap", "method": {"name": "HSE06, without phonons or spin–orbit coupling, but for the values that name the coupling", "program": "dft", "known_error": "In our tests on 150 semiconductors to which it gave 1 to 4 eV, HSE06 missed the measured gap by 0.3 eV on average, and was up to about 1 eV too narrow in ionic ones."}, "notes": ["The change that spin–orbit coupling makes to the gap is from HSE06 made self-consistent with it.", "In our tests on 16 gaps under 4 eV, HSE06 with the coupling was 0.2 eV narrower than measured on average, and it can be 1 eV narrower in an ionic crystal.", "Coordinates of k are in the reciprocal axes of the conventional cell."], "caution": "The crystal's structure or ground state is in some doubt; see the notes after the results.", "values": {"band_gap_eV": 1.37, "gap_type": "indirect", "valence_top_at": "zone-boundary point k = (0.5, 0, 0.5)", "conduction_bottom_at": "Γ", "least_direct_gap_eV": 1.43, "least_direct_gap_at": "Γ", "band_gap_with_spin_orbit_eV": 1.2, "gap_type_with_spin_orbit": "direct, or nearly so", "least_direct_gap_with_spin_orbit_eV": 1.2}, "measured": ["Measured on CdS0.8Te0.2 (alloy): optical gap 2.0 eV (film, direct allowed transition, Tauc plot).", "Measured on CdS0.8Te0.2 (alloy, wurtzite, P63mc): optical gap 2.0 eV (film, direct allowed transition, optical transmission)."], "structure": {"cell": {"a": 4.252, "c": 29.591}, "sites": [["Cd", "2a", 0, 0, 0], ["Cd", "4e", 0, 0, 0.1896], ["Cd", "4e", 0, 0, 0.4056], ["Te", "2c", 0, 0.5, 0.25], ["S", "4f", 0, 0.5, 0.0472], ["S", "4f", 0, 0.5, 0.6418]], "relaxed_in": "r²SCAN+rVV10", "starting_structure": "a calculated one from the Materials Project"}, "ground_state": {"method": "r²SCAN+rVV10", "program": "dft", "energy_above_hull_meV_per_atom": 23, "band_gap_eV": 0.89, "band_gap_with_spin_orbit_eV": 0.74, "magnetic_order": "none"}, "notes_on_the_results": {"notes": ["The remaining notes are on the crystal's structure and ground state.", "Learned potentials relaxed some other structures of this formula and put them higher, and DFT didn't calculate them, so one may still be lower."]}, "run_times": {"this_property": ["HSE06 single point with band energies, 2 runs (10 atoms, bands at 1 k-point): 20 s (25 k-points) and 60 s (81 k-points) on 16 vCPUs (AMD EPYC).", "HSE06+SOC single point with band energies (10 atoms, 25 k-points, bands at 1 k-point): 81 s on 32 vCPUs (AMD EPYC).", "Together these used 65 vCPU-minutes."]}}